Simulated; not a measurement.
{"formula": "C12H20O5", "space_group": "C2", "property": "band gap", "method": {"name": "HSE06, without phonons or spin–orbit coupling, but for the values that name the coupling", "program": "dft", "known_error": "In our tests on crystals of molecules or rare-gas atoms, HSE06's gap was 2 to 4.6 eV narrower than our G₀W₀'s and 3.8 narrower than one measured band gap, though 0.3 above one edge of absorption."}, "notes": ["Coordinates of k are in the reciprocal axes of the conventional cell."], "structure": {"cell": {"a": 16.637, "b": 4.856, "c": 15.941, "beta": 113.89}, "sites": [["C", "4c", 0.0652, 0, 0.2506], ["C", "4c", 0.1059, 0.3623, 0.6697], ["C", "4c", 0.1042, 0.9347, 0.1809], ["C", "4c", 0.1218, 0.443, 0.8328], ["C", "4c", 0.1167, 0.8721, 0.3451], ["C", "4c", 0.1294, 0.5237, 0.992], ["C", "4c", 0.1341, 0.4412, 0.5921], ["C", "4c", 0.1568, 0.5111, 0.7611], ["C", "4c", 0.1694, 0.59, 0.9238], ["C", "4c", 0.1901, 0.0838, 0.2037], ["C", "4c", 0.208, 0.9842, 0.387], ["C", "4c", 0.2243, 0.3357, 0.6116], ["H", "4c", 0.0015, 0.6058, 0.6213], ["H", "4c", -0.0025, 0.9243, 0.2248], ["H", "4c", 0.0519, 0.4942, 0.805], ["H", "4c", 0.0617, 0.5994, 0.9675], ["H", "4c", 0.0444, 0.101, 0.3925], ["H", "4c", 0.0627, 0.223, 0.2583], ["H", "4c", 0.0588, 1.0087, 0.1133], ["H", "4c", 0.0866, 0.3353, 0.5311], ["H", "4c", 0.1096, 0.7814, 0.517], ["H", "4c", 0.1153, 0.1402, 0.6809], ["H", "4c", 0.1263, 0.2195, 0.8439], ["H", "4c", 0.1138, 0.7139, 0.1766], ["H", "4c", 0.1198, 0.6486, 0.3376], ["H", "4c", 0.1671, 0.6126, 0.0595], ["H", "4c", 0.1273, 0.3008, 0.0014], ["H", "4c", 0.1571, 0.7333, 0.75], ["H", "4c", 0.1677, 0.8128, 0.9119], ["H", "4c", 0.2157, 0.2017, 0.405], ["H", "4c", 0.2389, 0.5321, 0.9525], ["H", "4c", 0.2341, 0.1203, 0.6322], ["O", "4c", 0.0143, 0.4128, 0.6402], ["O", "4c", 0.0683, 0.9129, 0.4017], ["O", "4c", 0.1241, 0.7301, 0.5807], ["O", "4c", 0.2003, 0.3282, 0.2189], ["O", "4c", 0.2463, 0.4116, 0.7953]], "relaxed_in": "r²SCAN+rVV10", "starting_structure": "a measured one from the Crystallography Open Database"}, "values": {"band_gap_eV": 5.82, "gap_type": "indirect, but nearly direct", "valence_top_at": "Γ", "conduction_bottom_at": "zone-boundary point k = (0, 0, 0.5)", "least_direct_gap_eV": 5.84, "least_direct_gap_at": "zone-boundary point k = (0, 0, 0.5)", "band_gap_with_spin_orbit_eV": 5.82}, "ground_state": {"method": "r²SCAN+rVV10", "program": "dft", "energy_above_hull_meV_per_atom": 158, "band_gap_eV": 4.8, "magnetic_order": "none"}, "notes_on_the_results": {"notes": ["At their nearest, the two edges' k-points lie 0.22 Å⁻¹ apart.", "Spin–orbit coupling doesn't change the gap in r²SCAN on this structure, and so is taken not to change HSE06's.", "The remaining notes are on the crystal's structure and ground state.", "Its volume ends 6% smaller than in the measured structure from which it began. The calculation leaves out thermal and zero-point expansion."]}, "run_times": {"this_property": ["HSE06 single point with band energies (74 atoms, 15 k-points, bands at 6 k-points): 82 s on 16 vCPUs (Intel Xeon).", "r²SCAN single point, 2 runs (74 atoms): 9 s (25 k-points) and 21 s (100 k-points) on 16 vCPUs (AMD EPYC).", "r²SCAN single point with band energies, 2 runs (74 atoms, 25 k-points): 19 s (bands at 34 k-points) and 81 s (bands at 63 k-points) on 16 vCPUs.", "r²SCAN+SOC single point with band energies (74 atoms, 25 k-points, with a search for the band edges over many further k-points): 4.6 min on 16 vCPUs (Intel Xeon).", "Together these used 2.2 vCPU-hours.", "Of these, the runs added for a study of the band edges with spin–orbit coupling (methods run: r²SCAN, r²SCAN+SOC) used 1.8 vCPU-hours.", "A calculation may also rest on runs that weren't added for it."]}}